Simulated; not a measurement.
{"formula": "C3H5LiO2", "space_group": "P2_1/c", "property": "effective masses", "method": {"name": "r²SCAN+rVV10 without spin–orbit coupling or phonons, as the bare bands' conductivity masses, averaged over each edge's carriers at 300 K", "program": "The DFT code and BoltzTraP2 26.3.1"}, "notes": ["The layers lie in the bc plane.", "A carrier's mass is the harmonic mean over directions.", "The distance to the next band is the least at one k-point, among the states within 0.1 eV of the edge.", "A density-of-states mass gives the effective density of states at 300 K, and can lie under the conductivity mass where a band isn't parabolic.", "Values are capped at 50 mₑ. A heavier mass is only rough, and the interpolation's noise can make it far too light.", "Coordinates of k are in the reciprocal axes of the conventional cell.", "The remaining notes are on the crystal's structure and ground state.", "The gap in r²SCAN+rVV10 is typically 20 to 30% too narrow, by our tests."], "caution": "Some of these results are doubtful; see the notes after them.", "structure": {"cell": {"a": 9.455, "b": 4.931, "c": 8.365, "beta": 93.25}, "sites": [["Li", "4e", 0.0061, 0.1001, 0.3553], ["H", "4e", 0.2147, 0.1639, 0.133], ["H", "4e", 0.3188, 0.7027, 0.2007], ["H", "4e", 0.3194, 0.1903, 0.9696], ["H", "4e", 0.4268, 0.7276, 0.0368], ["H", "4e", 0.4525, 0.5453, 0.6997], ["C", "4e", 0.1512, 0.5932, 0.4413], ["C", "4e", 0.2675, 0.0424, 0.0439], ["C", "4e", 0.3725, 0.6541, 0.6254], ["O", "4e", 0.0868, 0.0472, 0.833], ["O", "4e", 0.1214, 0.6624, 0.9678]], "relaxed_in": "r²SCAN+rVV10", "starting_structure": "a measured one from the Crystallography Open Database"}, "values": {"electron_mass_mₑ": 4.0, "electron_masses_by_direction_mₑ": {"along b": 2.5, "normal to the ab plane": 3.0, "along a": 39}, "electron_mass_within_layers_mₑ": 2.8, "electron_density_of_states_mass_mₑ": 4.7, "effective_density_of_conduction_states_at_300_K_per_cm3": 2.6e+20, "conduction_bottom_at": "zone-boundary point k = (0.5, 0, 0)", "distance_to_the_next_conduction_band_eV": 0.07, "hole_mass_mₑ": 31, "hole_masses_by_direction_mₑ": {"along b": 20, "at 14° from the normal to the ab plane": 28, "at 14° from a": "over 50"}, "hole_mass_within_layers_mₑ": 24, "hole_density_of_states_mass_mₑ": 17, "effective_density_of_valence_states_at_300_K_per_cm3": 1.8e+21, "valence_top_at": "zone-boundary point k = (0.5, 0, 0)", "distance_to_the_next_valence_band_eV": 0.0}, "ground_state": {"method": "r²SCAN+rVV10", "program": "dft", "energy_above_hull_meV_per_atom": 58, "magnetic_order": "none"}, "notes_on_the_results": {"notes": ["Holes, whose edge lies at the zone-boundary point k = (0.5, 0, 0): 20.2 mₑ along b, 27.7 at 14° from the normal to the ab plane and 95 at 14° from a, with a harmonic mean of 31.2. Within the layers the mass runs from 20.2 mₑ along b to 29.6 along c, with a harmonic mean of 24.0. Their density-of-states mass, with all bands and valleys, is 17.5 mₑ. At the edge's own wavevector, the next band lies 0.06 eV lower. Among the states within 0.1 eV of the edge, that vertical distance falls to zero.", "A check of the slopes at some points suggests that the interpolation makes the holes about 10% too heavy.", "The remaining notes are on the crystal's structure and ground state.", "Its volume ends 5% smaller than in the measured structure from which it began. The calculation leaves out thermal and zero-point expansion."], "on_the_method": {"known_error": "We have no test on bands as narrow as its electrons' and holes', whose masses depend strongly on the functional, and whose real carriers often hop as small polarons."}}, "run_times": {"this_property": ["r²SCAN+rVV10 single point with band energies, 6 runs (44 atoms, 24 k-points): from 8 s (bands at 5 k-points) to 23 s (bands at 320 k-points) on 16 vCPUs (AMD EPYC), summing to 93 s.", "BoltzTraP2, band interpolation and Boltzmann transport (44 atoms, 10 bands, 361 irreducible k-points): 15 s on 4 vCPUs (Intel Xeon).", "Together these used 26 vCPU-minutes."]}}